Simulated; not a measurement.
{"formula": "Fe4Co4Ni5", "space_group": "I4/m", "property": "relaxed structure and formation energy", "method": {"name": "r²SCAN", "program": "dft", "known_error": "On magnetic metals in our tests, it missed measured formation enthalpies by 0.08 eV per atom and volumes by 2% on average. Its competing phases and elements may have used any of our builds. Put on one zero, their energies agreed within 0.13 meV per atom in nine of ten, but about one magnetic run in fifty ended in another state."}, "notes": ["A learned potential took the relaxation's first steps, and DFT finished it. No distortion of lower symmetry was looked for, except any that an order of spins or orbitals brings, so the crystal may be unstable against one.", "The hull is built from a list of measured and predicted phases of these elements, in the same method. Most of those were relaxed by a learned potential and then loosely by DFT, which in a few left the potential's cell as it was.", "In our tests the cohesive energies of 22 transition metals missed by 0.4 eV per atom on average, and a compound carries its elements' errors in proportion.", "The states at the Fermi level are averaged over about 0.1 eV.", "A label such as Ni1 counts that element's sites, in the structure's order.", "The formation energy is relative to ferromagnetic bcc Fe, ferromagnetic fcc Co (lower in r²SCAN than its usual form) and ferromagnetic fcc Ni.", "Our list of phases has no other structure of this formula, so none was compared.", "r²SCAN puts the magnetic metals Cr, Fe and Co too low in energy beside many of their compounds, so one that has been made can seem unstable, most of all where that element is among its competing phases. In our tests, the formation energies of CoSb, Co₂P, Zr₂Co, HfCo₂, FeGe, FeSi and Cr₃Si lay about 0.1 to 0.2 eV per atom above measured ones, but those of Pt's alloys with Cr or Fe (CrPt₃, FePt, FePt₃ and Fe₃Pt) lay about as far below.", "r²SCAN can give a metal moments that are too large, or that the real one lacks, and can choose the wrong order."], "structure": {"cell": {"a": 8.97, "c": 3.563}, "sites": [["Fe", "8h", 0.1448, 0.2307, 0], ["Co", "8h", 0.0815, 0.6097, 0], ["Ni", "2a", 0, 0, 0], ["Ni", "8h", 0.3113, 0.4569, 0]], "relaxed_in": "r²SCAN", "before_relaxation": {"source": "a calculated one from the Alexandria database", "space_group": "I4/m", "cell": {"a": 9.059, "c": 3.547}, "sites": [["Fe", "8h", 0.1487, 0.2304, 0], ["Co", "8h", 0.078, 0.6117, 0], ["Ni", "2a", 0, 0, 0], ["Ni", "8h", 0.3094, 0.4607, 0]]}}, "values": {"formation_energy_eV_per_atom": -0.065, "energy_above_hull_meV_per_atom": 82, "cohesive_energy_eV_per_atom": 4.74, "band_gap_eV": 0.0, "states_at_fermi_level_per_eV_per_atom": 0.55, "unenhanced_sommerfeld_coefficient_mJ_per_K2_per_mol_of_atoms": 1.3, "density_g_per_cm3": 8.72, "volume_Å3_per_atom": 11.03, "magnetic_order": "ferromagnetic", "kind_of_order_is_decided_in_this_method": true, "net_moment_μB_per_formula_unit": 22.49, "dimensions_of_bonding": 3, "is_polar": false, "nearest_neighbours_Å": {"Fe–Ni": 2.44, "Co–Co": 2.45, "Ni–Ni": 2.46}, "neighbours": {"Fe": "6 Ni (1 at 2.44, 4 at 2.48 and 1 at 2.52 Å), 4 Co (2 at 2.47, 1 at 2.48 and 1 at 2.58 Å) and 2 Fe at 2.62 Å [cuboctahedron]", "Co": "5 Co (1 at 2.45 and 4 at 2.49 Å), 4 Fe (2 at 2.47, 1 at 2.48 and 1 at 2.58 Å) and 3 Ni (1 at 2.48 and 2 at 2.56 Å) [cuboctahedron]", "Ni1": "4 Fe at 2.44 Å and 8 Ni at 2.49 Å [cuboctahedron]", "Ni2": "4 Ni (2 at 2.46 and 2 at 2.49 Å), 3 Co (1 at 2.48 and 2 at 2.56 Å) and 5 Fe (4 at 2.48 and 1 at 2.52 Å) [cuboctahedron]"}, "lowest_mixture_of_other_formulas": [{"formula": "FeNi3", "space_group": "Pm-3m", "share_of_atoms": 0.462, "formation_energy_eV_per_atom": -0.13, "structure_is_from": "the Materials Project"}, {"formula": "FeCo", "space_group": "Pm-3m", "share_of_atoms": 0.385, "formation_energy_eV_per_atom": -0.219, "structure_is_from": "the Materials Project"}, {"formula": "Co3Ni", "space_group": "P6_3/mmc", "share_of_atoms": 0.154, "formation_energy_eV_per_atom": -0.021, "structure_is_from": "the Materials Project"}], "energy_above_that_mixture_meV_per_atom": 82}, "notes_on_the_results": {"notes": ["The relaxed crystal is itself among the listed phases, one from Alexandria."]}, "run_times": {"relaxation_and_ground_state": ["The learned potential PET-OMat, first guess at the structure, which DFT may not use (13 atoms): 14 s on 4 vCPUs (AMD EPYC).", "r²SCAN single point, 2 runs (13 atoms): 21 s (81 k-points, spin-polarised) and 26 s (324 k-points, light settings) on 4 vCPUs (Intel Xeon).", "r²SCAN single point, 15 runs (spin-polarised): from 18 s (13 atoms, 324 k-points, light settings) to 53 s (13 atoms, 648 k-points) on 16 vCPUs, summing to 7.2 min.", "r²SCAN relaxation, 4 runs (spin-polarised): from 14 s (13 atoms, 324 k-points, 6 steps) to 50 s (13 atoms, 648 k-points, 5 steps) on 16 vCPUs, summing to 1.9 min.", "r²SCAN single point with band energies (13 atoms, 648 k-points, bands at 201 k-points, spin-polarised): 20 s on 16 vCPUs (AMD EPYC).", "Together these used 2.6 vCPU-hours."]}}